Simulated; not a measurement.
{"formula": "AgZnGaTe3", "space_group": "Cm", "property": "Seebeck coefficient against doping and temperature", "of": {"carriers": "holes"}, "method": {"name": "Boltzmann equation at a constant relaxation time, on HSE06's bands with spin–orbit coupling, as our own script fitted them to its levels and r²SCAN's", "program": "The DFT code and BoltzTraP2 26.3.1", "known_error": "In our tests on 16 doped crystals with gaps under 1 eV in r²SCAN, it missed 66 measured coefficients by 20 μV/K in the median, and nine in ten by under 70."}, "notes": ["BoltzTraP2 interpolated the bands from 605 k-points that symmetry leaves distinct, and misses further points near the edges by about 1 meV.", "Each mass is that of one parabolic band with as many holes and the same conductivity or Seebeck coefficient. Those are of the holes alone, and count the undoped crystal's own among them.", "While one sign of carrier conducts, the coefficient depends on how the relaxation time changes with energy, and not on its length. The second set of values has scattering in proportion to the density of states, which in doped crystals missed measurements by more, nearly always falling short, and sometimes had the wrong sign.", "Doping only moves the Fermi level in the static crystal's bands, which is crude at 10²¹ per cm³. Phonon drag and polarons are left out, and whether the crystal can be so doped or so heated isn't calculated.", "The remaining notes are on the crystal's structure and ground state.", "r²SCAN+rVV10 puts Cu's and Ag's filled d levels too high, so such a compound's gap is typically 0.6 to 1.1 eV too narrow, and can close.", "With spin–orbit coupling a gap in r²SCAN+rVV10 is usually too narrow, so it needn't be nearer the real one than the gap without."], "caution": "Some of these results are doubtful; see the notes after them.", "values": {"net_doping_per_cm3": [1e+18, 1e+19, 1e+20, 1e+21], "seebeck_coefficient_microvolt_per_K": {"300 K": [396, 218, 104, 25], "600 K": [536, 343, 175, 50], "900 K": [530, 408, 223, 73]}, "seebeck_coefficient_with_scattering_by_density_of_states_microvolt_per_K": {"300 K": [292, 118, 29, 9], "600 K": [422, 232, 89, 20], "900 K": [242, 306, 141, 36]}, "seebeck_coefficient_by_axis_microvolt_per_K": {"best conducting": {"300 K": [398, 221, 106, 22], "600 K": [539, 346, 176, 46], "900 K": [550, 409, 223, 70]}, "second": {"300 K": [399, 221, 102, 26], "600 K": [537, 344, 174, 46], "900 K": [510, 407, 222, 64]}, "third": {"300 K": [348, 169, 40, 80], "600 K": [475, 284, 138, 129], "900 K": [221, 405, 256, 160]}}, "conductivity_over_relaxation_time_1e18_per_ohm_m_s": {"300 K": [0.088, 0.82, 6.2, 40], "600 K": [0.065, 0.64, 5.6, 39], "900 K": [0.059, 0.54, 5.1, 37]}, "conductivity_over_relaxation_time_by_axis_1e18_per_ohm_m_s": {"best conducting": {"300 K": [0.2, 1.9, 14, 90], "600 K": [0.15, 1.5, 13, 88], "900 K": [0.14, 1.3, 12, 85]}, "second": {"300 K": [0.052, 0.48, 3.8, 24], "600 K": [0.039, 0.38, 3.4, 23], "900 K": [0.036, 0.32, 3.0, 22]}, "third": {"300 K": [0.015, 0.12, 0.5, 4.6], "600 K": [0.0068, 0.064, 0.4, 5.1], "900 K": [0.0068, 0.047, 0.4, 5.7]}}, "undoped_seebeck_coefficient_microvolt_per_K": {"600 K": -326, "900 K": -222}, "undoped_seebeck_coefficient_with_scattering_by_density_of_states_microvolt_per_K": {"600 K": -643, "900 K": -416}, "undoped_seebeck_coefficient_by_axis_microvolt_per_K": {"best conducting": {"600 K": -138, "900 K": -121}, "second": {"600 K": -470, "900 K": -305}, "third": {"600 K": -722, "900 K": -511}}, "undoped_conductivity_over_relaxation_time_1e18_per_ohm_m_s": {"600 K": 0.00088, "900 K": 0.028}, "undoped_conductivity_over_relaxation_time_by_axis_1e18_per_ohm_m_s": {"best conducting": {"600 K": 0.0015, "900 K": 0.052}, "second": {"600 K": 0.00069, "900 K": 0.021}, "third": {"600 K": 0.00046, "900 K": 0.012}}, "undoped_carriers_of_each_sign_per_cm3": {"600 K": 3900000000000000.0, "900 K": 1.6e+17}, "fermi_level_below_the_valence_band_top_eV": {"300 K": [-0.05, 0.02, 0.12, 0.39], "600 K": [-0.18, -0.05, 0.09, 0.38], "900 K": [-0.33, -0.15, 0.04, 0.37]}, "conductivity_mass_in_electron_masses": {"300 K": [0.32, 0.34, 0.45, 0.71], "600 K": [0.43, 0.44, 0.5, 0.72], "900 K": [0.51, 0.52, 0.56, 0.75]}, "seebeck_mass_in_electron_masses": {"300 K": [0.47, 0.52, 0.81, 0.83], "600 K": [0.7, 0.72, 0.83, 0.84], "900 K": [0.8, 0.8, 0.84, 0.84]}, "highest_power_factor_over_relaxation_time_1e10_W_per_m_K2_s": {"300 K": 6.9, "600 K": 18, "900 K": 29}, "doping_at_that_power_factor_per_cm3": {"300 K": 2e+20, "600 K": 2e+20, "900 K": 3e+20}, "seebeck_coefficient_at_that_power_factor_microvolt_per_K": {"300 K": 88, "600 K": 137, "900 K": 154}, "with_a_coefficient_of_at_least_100_microvolt_per_K": {"highest_power_factor_over_relaxation_time_1e10_W_per_m_K2_s": {"300 K": 6.7}, "doping_at_that_power_factor_per_cm3": {"300 K": 1e+20}, "seebeck_coefficient_at_that_power_factor_microvolt_per_K": {"300 K": 101}}, "gap_of_these_bands_eV": 0.83}, "structure": {"cell": {"a": 14.475, "b": 4.325, "c": 6.264, "beta": 115.54}, "sites": [["Ag", "2a", 0, 0, 0], ["Zn", "2a", 0.3327, 0, 0.3272], ["Ga", "2a", 0.6645, 0, 0.6748], ["Te", "2a", 0.1719, 0, 0.4286], ["Te", "2a", 0.4971, 0, 0.7254], ["Te", "2a", 0.8269, 0, 0.0819]], "relaxed_in": "r²SCAN+rVV10", "starting_structure": "a calculated one, made by putting other elements into a structure from the Materials Project or the Crystallography Open Database and relaxing it with the learned potential PET-OMat"}, "ground_state": {"method": "r²SCAN+rVV10", "program": "dft", "energy_above_hull_meV_per_atom": 17, "magnetic_order": "none"}, "notes_on_the_results": {"notes": ["The bands are r²SCAN's, corrected by a fit to HSE06's own levels at 43 k-points. Near the edges the fit misses a point that is left out of it by about 2 meV, on average.", "The bands have a gap of 0.83 eV, against a gap of 0.42 eV in r²SCAN with spin–orbit coupling.", "Within 0.3 eV of their top, the valence bands have maxima at Γ (one valley).", "The undoped crystal's own electrons and holes change the coefficient by 10 μV/K or more up to 10¹⁸ per cm³ at 900 K, and the second set's often at heavier doping and lower temperature too. Those values hang on the gap, and on giving electrons and holes the same relaxation time.", "The undoped values hang on the gap, and the coefficient above all on the assumption that electrons and holes have the same relaxation time. At 600 K they hold only for a perfect crystal, since a real one's defects can outnumber so few carriers. At 300 K the gap is too wide for the sums to give them.", "The values without an axis are for grains of all orientations side by side. In so low a symmetry the axes are the conductivity's principal ones, which are found anew at each doping and temperature. It can conduct under 5% as well along the third as it does at best, so the coefficient there is of little use, and a few carriers of the other sign can set it.", "The highest power factor is sought among the dopings of 10¹⁷ to 10²¹ per cm³ that give the coefficient the carriers' own sign, and leave the Fermi level within 0.5 eV of the gap. At 300 K its coefficient is under 100 μV/K in size, so the carriers' own conduction of heat would leave a poor thermoelectric."]}, "run_times": {"this_property": ["r²SCAN single point, 2 runs (6 atoms): 7 s (48 k-points) and 25 s (192 k-points) on 4 vCPUs (Intel Xeon).", "r²SCAN single point with band energies, 2 runs (6 atoms, 135 k-points): 16 s (bands at 16 k-points) and 43 s (bands at 204 k-points) on 4 vCPUs (Intel Xeon 6975P-C).", "r²SCAN+SOC single point with band energies, 8 runs (6 atoms, 120 k-points): from 14 s (bands at 13 k-points) to 49 s (bands at 129 k-points) on 16 vCPUs (AMD EPYC), summing to 4.2 min.", "Gaussian-process model of a hybrid's correction to the bands, 3 runs: 2 s each on 4 vCPUs (AMD EPYC), summing to 6 s.", "HSE06+SOC single point with band energies, 2 runs (6 atoms, 36 k-points, light settings): 2.3 min (bands at 12 k-points) and 3.0 min (bands at 18 k-points) on 16 vCPUs (AMD EPYC).", "BoltzTraP2, band interpolation and Boltzmann transport (6 atoms, 8 bands, 605 irreducible k-points): 22 s on 4 vCPUs (AMD EPYC).", "BoltzTraP2, band interpolation and search for valleys (6 atoms, 8 bands, 605 irreducible k-points): 20 s on 4 vCPUs (AMD EPYC).", "Together these used 2.7 vCPU-hours."]}}